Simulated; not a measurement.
{"formula": "Cs2Li3GaS4", "space_group": "Ibam", "property": "refractive index and optical absorption", "method": {"name": "r²SCAN by independent particles, moved to HSE06's gap, without excitons, local fields, phonons or spin–orbit coupling", "program": "dft", "known_error": "In our tests on 54 crystals with direct gaps over 1.2 eV, it missed the refractive index measured below the gap by 3% on average, while Abbe numbers were about a quarter too high, and absorption near the edge was often only half the measured."}, "notes": ["Coordinates of k are in the reciprocal axes of the conventional cell.", "The remaining notes are on the crystal's structure and ground state.", "The gap in r²SCAN is typically 20 to 30% too narrow, by our tests."], "values": {"refractive_index_at_long_wavelengths": 1.98, "electronic_permittivity": 3.93, "refractive_index_at_589_nm": 2.04, "refractive_index_at_589_nm_by_polarisation": {"along a": 2.04, "along b": 2.05, "along c": 2.03}, "birefringence_at_long_wavelengths": 0.02, "birefringence_at_589_nm": 0.022, "abbe_number": 24, "onset_of_direct_absorption_at_1_per_μm_eV": 4.65, "onset_above_band_gap_eV": 0.31, "onset_of_direct_absorption_at_10_per_μm_eV": 4.9, "direct_absorption_at_589_nm_per_μm": 0, "efficiency_of_an_ideal_solar_cell_0.5_μm_thick_by_direct_absorption_percent": 0.0}, "structure": {"cell": {"a": 5.845, "b": 11.644, "c": 13.995}, "sites": [["Cs", "8j", 0.2381, 0.1266, 0], ["Li", "4a", 0, 0, 0.25], ["Li", "8g", 0, 0.2432, 0.25], ["Ga", "4b", 0.5, 0, 0.25], ["S", "16k", 0.2298, 0.3822, 0.1594]], "relaxed_in": "r²SCAN", "starting_structure": "a guess, made by putting other elements into another crystal's structure, and relaxing or resizing it with learned potentials"}, "ground_state": {"method": "r²SCAN", "program": "dft", "energy_above_hull_meV_per_atom": 0, "magnetic_order": "none"}, "notes_on_the_results": {"notes": ["Every transition is moved up by 0.57 eV, which makes the least direct gap 4.34 eV, as in HSE06. That is also its band gap.", "The transition across r²SCAN's least direct gap, at the zone-boundary point k = (0, 0, 1), is forbidden or nearly so: its Kane energy 2|p|²/m is under 0.01 eV. The first transition at that point whose mean Kane energy is 1 eV or more lies 1.07 eV higher.", "Direct absorption that is under 1 per μm, but can still matter in a thick piece, begins at the least direct gap of 4.34 eV.", "The polarisations' onsets lie close together: their spread, from where one reaches 1 per μm to where all do, is 0.03 eV.", "Up to 11 eV, the mean ε₂, smoothed by 0.1 eV, has a peak of 8.7 at 7.1 eV.", "The onsets share the error of HSE06's gap. In our tests on crystals other than halides to which it gave 4 to 6 eV, HSE06 missed 14 measured band gaps by 0.4 eV on average, nearly always too narrow, and 28 edges of absorption by as much, either way."]}, "run_times": {"this_property": ["HSE06 single point with band energies (20 atoms, 16 k-points, bands at 5 k-points): 19 s on 16 vCPUs (AMD EPYC).", "r²SCAN single point with independent-particle optics (20 atoms, 45 k-points, 152 bands, k·p interpolation between the k-points): 1.9 min on 4 vCPUs (Intel Xeon).", "r²SCAN single point with independent-particle optics (20 atoms, 45 k-points, 1 k-point for the optics, 45 empty bands): 37 s on 4 vCPUs (Intel Xeon).", "Together these used 15 vCPU-minutes."]}}